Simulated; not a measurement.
{"material": "HfO2 with Nd on 6.25% of the cation sites and compensating vacancies on 1.56% of the O sites, stress-free", "series": ["HfO2 with 2 X on cation sites and 1 anion vacancy, in a cell of 32 formula units, stress-free: the element X changes", "Fluorite oxides with 2 Nd on cation sites and 1 anion vacancy, in a cell of 32 formula units, stress-free: the host changes", "HfO2 with 2n Nd on cation sites and n anion vacancies, in a cell of 32 formula units, stress-free: the number n changes"], "method": "Plane-wave PAW DFT in our DFT code, with static nuclei, in a neutral periodic cell of 32 formula units, Hf30Nd2O63. Structures were searched with the learned potential PET-MAD, which also proposed the steps, and relaxed on r²SCAN+rVV10's forces at the k-point (¼, ¼, ¼). Values in r²SCAN, PBEsol and LDA are each relaxed again in that functional, on its own lattice, and HSE06's are single points on the r²SCAN+rVV10 structures. Energies, gaps and charges are taken on four k-points that include Γ, after a search for lower electronic states, which also tries spin in the main method, and in the others if the gap is narrow. A gap is between the last filled and the first empty level there, a defect's included. The smooth cutoff is centred at 570 eV, or 510 eV in HSE06. The cell's edges are free and its angles held. The polar phase's long axis is a, its polar and spacer layers alternate along b, and its polar axis is c. Space groups are those of the pure oxides. The starting state was tested for a plateau by relaxing its atoms further, towards 0.001 eV/Å, and then its cell if they moved, and any fall of over 0.5 meV per formula unit was kept. The reversed states and any minimum on a route weren't tested so. The cations are in one fixed quasi-random arrangement. The 4f shell of Nd is held in the core. Coordinations are Hoppe's effective ones, with their weighted bond lengths. The dopants' and vacancies' sites aren't searched again in the reversed state, so it can differ in energy. Uniform reversal is a climbing elastic band on which the rows of anions along c are held in step, as is the ions' net shift along a and b. The atoms are otherwise free. A barrier is its top over the starting state. That top wasn't tested for a second unstable direction, so a lower way may lie beside it. The polarisation is half the charge that a reversal moves along c, by Berry phases. Those phases, and the images' and the reversed state's energies, are at (¼, ¼, ¼). The steepest slope is the field along c at which the band's own path would run downhill throughout. Nothing is relaxed in a field, so it only estimates the intrinsic coercive field. Real films switch by nuclei and moving walls, at lower fields. The free path holds no atoms, and its barrier depends on the cell's size. It was searched with PET-MAD, on which its way between the saddles rests. The other methods have only the saddle that is highest in the main one.", "known_errors": ["The checks against measurements give mean differences, for r²SCAN+rVV10 unless another method is named. Our marks were set beforehand. A value's is in brackets, and changes between compositions or stresses have to be within 50% of their size, with 80% going the right way.", "The polarisation by the tetragonal route, against spontaneous ones inferred from Y-doped HfO2 films: 12% off on 3 values (mark 20%). This met our marks.", "That polarisation, against √3 times the remanent one of (111) HfO2 films with Ce, Y or Zr: 2.1 times as large on 5 values (mark 20%); the changes are 46% off; 2 of 2 go the right way. This missed our marks. A remanent value counts only the part of a film that is polar and switches.", "The steepest slope of a uniform reversal's energy against its polarisation, on the route where it's least, against the coercive fields along c of (111) HfO2 films with Ce, Y or Zr: 7.7 times as large on 5 values (mark 50%). This missed our marks. Films switch by nuclei and moving walls.", "Barriers have no measured values. Other dopants weren't checked, nor the effects of vacancies or strain.", "VASP's r²SCAN+rVV10 differs by 4% on 22 barriers (of 74 meV per formula unit on average).", "In undoped crystals, on 24 barriers (of 106 meV per formula unit on average), the differences from the RPA are 5% for r²SCAN+rVV10, 7% for r²SCAN, 5% for PBEsol, 9% for LDA and 12% for HSE06.", "The free path is searched twice, the second time harder, and the lower sound one is kept. ", "Our DFT code warns that the Berry phases' mesh is coarse, but 2×2×4 k-points changed 15 polarisations by 0.3% at most.", "Another quasi-random arrangement of the dopants changed 48 uniform barriers by 11% on average, and 37 meV per formula unit at most."], "starting_state": {"r²SCAN+rVV10": {"a_b_c_A": [5.258, 5.041, 5.082], "volume_per_cation_site_A3": 33.68, "by_element": {"Nd": {"coordination": 6.5, "bond_A": 2.344, "bader_charge_e": 2.2}, "Hf": {"coordination": 6.6, "bond_A": 2.129, "bader_charge_e": 2.73}, "O": {"coordination": 3.3, "bond_A": 2.134, "bader_charge_e": -1.37}}, "mean_anion_shifts_from_fluorite_A": {"tetragonal_along_a": 0.348, "polar_along_c": 0.276, "antipolar_along_c": 0.277}}, "gap_eV": {"r²SCAN+rVV10": 3.86, "HSE06": 4.94}}, "uniform_reversal": {"by the tetragonal structure": {"motion": "The threefold oxygens go back through their fluorite sites, and the same layers end polar.", "barrier_meV_per_formula_unit": {"r²SCAN+rVV10": 57.2, "r²SCAN": 57.8, "PBEsol": 51.1, "LDA": 49.6, "HSE06": 50.2}, "polarisation_uC_per_cm2": {"r²SCAN+rVV10": 48.6, "r²SCAN": 46.7, "PBEsol": 48.8, "LDA": 51.0}, "steepest_slope_as_a_field_there_and_back_MV_per_cm": {"r²SCAN+rVV10": [18.9, 13.9], "r²SCAN": [18.1, 13.3], "PBEsol": [17.9, 14.7], "LDA": [19.7, 16.3]}, "reversed_state's_energy_meV_per_formula_unit": {"r²SCAN+rVV10": 36.2, "r²SCAN": 34.9, "PBEsol": 31.2, "LDA": 32.4}, "r²SCAN+rVV10": {"tetragonal_minimum": "a distorted one, in which only 53% of the Hf and Zr that could have eight bonds keep them", "anions'_mean_travel_against_the_cations_A": 0.533, "effective_charge_of_an_anion_over_that_travel_e": -1.94, "images": {"charge_switched_uC_per_cm2": [0.0, 3.8, 8.7, 18.3, 30.6, 38.7, 47.8, 58.7, 72.6, 79.4, 87.5, 94.1, 97.1], "energy_meV_per_formula_unit": [0.0, 17.4, 20.7, 32.9, 42.4, 38.5, 33.5, 45.6, 57.1, 54.0, 47.1, 50.3, 36.2], "largest_force_left_eV_per_A": 0.06}}, "top": {"r²SCAN+rVV10": {"a_b_c_A": [5.204, 5.089, 5.096], "volume_per_cation_site_A3": 33.74, "by_element": {"Nd": {"coordination": 7.5, "bond_A": 2.373, "bader_charge_e": 2.22}, "Hf": {"coordination": 6.4, "bond_A": 2.126, "bader_charge_e": 2.73}, "O": {"coordination": 3.2, "bond_A": 2.135, "bader_charge_e": -1.37}}, "mean_anion_shifts_from_fluorite_A": {"tetragonal_along_a": 0.267, "polar_along_c": -0.114, "antipolar_along_c": -0.08}}, "gap_eV": {"r²SCAN+rVV10": 4.75, "HSE06": 5.9}}}, "with the layers changing roles": {"motion": "The spacer layers turn polar as the polar ones turn into spacers. Halfway is the Pbcn structure, or the tetragonal one where the antipolar shift vanishes.", "barrier_meV_per_formula_unit": {"r²SCAN+rVV10": 87.8, "r²SCAN": 62.8, "PBEsol": 84.6, "HSE06": 51.4}, "HSE06_along_the_band": {"about": "The r²SCAN+rVV10 top is image 8, where the start is 0. HSE06 was run on each inner image whose r²SCAN+rVV10 energy over the start is positive and exceeds 80% of HSE06's at that top, and its highest counts as its top. Its own path wasn't relaxed.", "energy_by_image_meV_per_formula_unit": {"2": 27.9, "3": 40.5, "4": 35.0, "5": 27.6, "6": 25.9, "7": 35.8, "8": 47.7, "9": 51.4, "10": 41.5}}, "another_way": "In r²SCAN+rVV10 this band keeps an antipolar shift halfway, as the Pbcn structure does. A second band to the same state, begun by the tetragonal structure, has a barrier of 68.3 meV per formula unit. So this route's other values aren't for the lowest way to that state.", "polarisation_uC_per_cm2": {"r²SCAN+rVV10": 48.2, "r²SCAN": 45.8, "PBEsol": 48.1, "LDA": 50.6}, "steepest_slope_as_a_field_there_and_back_MV_per_cm": {"r²SCAN+rVV10": [15.7, 12.5], "r²SCAN": [12.4, 9.7], "PBEsol": [15.2, 12.0]}, "reversed_state's_energy_meV_per_formula_unit": {"r²SCAN+rVV10": 24.5, "r²SCAN": 22.9, "PBEsol": 22.7, "LDA": 24.6}, "no_field": "In LDA the band takes another way, or is too irregular for one.", "antipolar_shift_near_halfway_A": {"r²SCAN+rVV10": 0.33, "r²SCAN": 0.37, "PBEsol": 0.32, "LDA": 0.03}, "r²SCAN+rVV10": {"anions'_mean_travel_against_the_cations_A": 0.53, "effective_charge_of_an_anion_over_that_travel_e": -1.94, "images": {"charge_switched_uC_per_cm2": [0.0, 9.5, 19.7, 29.5, 38.6, 43.2, 47.4, 51.9, 58.4, 66.6, 76.2, 86.9, 96.3], "energy_meV_per_formula_unit": [0.0, 14.3, 47.4, 72.7, 80.3, 79.7, 80.1, 84.4, 87.8, 81.9, 61.7, 34.9, 24.5], "largest_force_left_eV_per_A": 0.08}}, "top": {"r²SCAN+rVV10": {"a_b_c_A": [5.502, 5.033, 5.142], "volume_per_cation_site_A3": 35.6, "by_element": {"Nd": {"coordination": 6.2, "bond_A": 2.346, "bader_charge_e": 2.21}, "Hf": {"coordination": 5.7, "bond_A": 2.085, "bader_charge_e": 2.73}, "O": {"coordination": 2.9, "bond_A": 2.093, "bader_charge_e": -1.37}}, "mean_anion_shifts_from_fluorite_A": {"tetragonal_along_a": 0.457, "polar_along_c": -0.05, "antipolar_along_c": 0.301}}, "gap_eV": {"r²SCAN+rVV10": 3.98, "HSE06": 5.08}}}, "across the cation planes": {"motion": "The threefold oxygens go on through a plane of cations, by the Pbcm structure. That moves charge the opposite way to the other two routes.", "barrier_meV_per_formula_unit": {"r²SCAN+rVV10": 155.0, "r²SCAN": 166.2, "PBEsol": 154.9, "LDA": 152.6, "HSE06": 181.9}, "polarisation_uC_per_cm2": {"r²SCAN+rVV10": 66.5, "r²SCAN": 67.9, "PBEsol": 66.7, "LDA": 66.3}, "steepest_slope_as_a_field_there_and_back_MV_per_cm": {"r²SCAN+rVV10": [18.1, 17.6], "r²SCAN": [18.8, 18.5], "PBEsol": [18.1, 18.1], "LDA": [19.0, 18.5]}, "reversed_state's_energy_meV_per_formula_unit": {"r²SCAN+rVV10": 5.0, "r²SCAN": 5.2, "PBEsol": 4.4, "LDA": 4.2}, "r²SCAN+rVV10": {"anions'_mean_travel_against_the_cations_A": 0.696, "effective_charge_of_an_anion_over_that_travel_e": -2.04, "images": {"charge_switched_uC_per_cm2": [0.0, 7.5, 17.4, 30.9, 47.8, 66.9, 85.1, 101.6, 115.4, 125.8, 133.0], "energy_meV_per_formula_unit": [0.0, 10.2, 45.9, 91.1, 135.9, 154.9, 138.0, 94.9, 45.0, 13.8, 5.0], "largest_force_left_eV_per_A": 0.03}}, "top": {"r²SCAN+rVV10": {"a_b_c_A": [5.285, 4.989, 5.006], "volume_per_cation_site_A3": 33.0, "by_element": {"Nd": {"coordination": 6.6, "bond_A": 2.373, "bader_charge_e": 2.19}, "Hf": {"coordination": 6.2, "bond_A": 2.114, "bader_charge_e": 2.71}, "O": {"coordination": 3.1, "bond_A": 2.11, "bader_charge_e": -1.36}}, "mean_anion_shifts_from_fluorite_A": {"tetragonal_along_a": 0.353, "polar_along_c": 0.618, "antipolar_along_c": 0.617}}, "gap_eV": {"r²SCAN+rVV10": 3.87, "HSE06": 4.9}}}}, "easiest_uniform_route": {"r²SCAN+rVV10": "by the tetragonal structure", "r²SCAN": "by the tetragonal structure", "PBEsol": "by the tetragonal structure", "HSE06": "by the tetragonal structure or with the layers changing roles (within 2 meV)", "note": "r²SCAN+rVV10 counts the second band with the layers changing roles. The other methods have only the first bands."}, "lowest_free_path_found": {"search": "PET-MAD relaxed 14 paths, towards 3 reversed states. The one that was kept, by its r²SCAN+rVV10 top, began as the route across the cation planes, taken by single rows of oxygen. It has 7 high summits in PET-MAD, of which r²SCAN+rVV10 refined 3. No path began from the second, lower band with the layers changing roles, which might have led to a lower one.", "barrier_meV_per_formula_unit": {"r²SCAN+rVV10": 46.5, "r²SCAN": 52.0, "PBEsol": 47.7, "LDA": 45.3}, "PET-MAD": {"deepest_well_on_the_way_under_both_polar_states_meV_per_formula_unit": 7}, "r²SCAN+rVV10": {"barrier_eV_per_cell": 1.49, "barrier_over_the_lowest_uniform_one": 0.81, "rows_of_oxygen_at_the_top": {"under a fifth of the way": 4, "on their way": 4, "over four fifths of the way": 0}}, "top": {"r²SCAN+rVV10": {"a_b_c_A": [5.244, 5.014, 5.071], "volume_per_cation_site_A3": 33.33, "by_element": {"Nd": {"coordination": 6.2, "bond_A": 2.347, "bader_charge_e": 2.19}, "Hf": {"coordination": 6.6, "bond_A": 2.129, "bader_charge_e": 2.72}, "O": {"coordination": 3.3, "bond_A": 2.131, "bader_charge_e": -1.36}}, "mean_anion_shifts_from_fluorite_A": {"tetragonal_along_a": 0.348, "polar_along_c": 0.478, "antipolar_along_c": 0.481}}, "gap_eV": {"r²SCAN+rVV10": 3.99, "HSE06": 5.06}}}, "changes": {"from": "HfO2, stress-free", "the barrier to uniform reversal by the tetragonal structure, in meV per formula unit": {"r²SCAN+rVV10": -28.4, "r²SCAN": -26.8, "PBEsol": -28.7, "LDA": -29.3, "HSE06": -30.0, "methods_agree_on_the_sign": "yes"}, "the barrier to uniform reversal with the layers changing roles, in meV per formula unit": {"r²SCAN+rVV10": -5.0, "r²SCAN": -2.7, "PBEsol": -5.7, "HSE06": -0.6, "methods_agree_on_the_sign": "too close to tell among these, but there is no value in LDA"}, "the barrier to uniform reversal across the cation planes, in meV per formula unit": {"r²SCAN+rVV10": -12.7, "r²SCAN": -15.8, "PBEsol": -15.6, "LDA": -13.6, "HSE06": -18.2, "methods_agree_on_the_sign": "yes"}, "the barrier on the lowest free path found, in meV per formula unit": {"r²SCAN+rVV10": -14.4, "r²SCAN": -13.4, "PBEsol": -12.3, "LDA": -14.4, "methods_agree_on_the_sign": "yes"}, "the polarisation that reverses by the tetragonal structure, in μC/cm²": {"r²SCAN+rVV10": -5.3, "r²SCAN": -5.5, "PBEsol": -5.6, "LDA": -5.9, "methods_agree_on_the_sign": "yes"}, "the polarisation that reverses across the cation planes, in μC/cm²": {"r²SCAN+rVV10": -1.7, "r²SCAN": -1.4, "PBEsol": -1.0, "LDA": -1.1, "methods_agree_on_the_sign": "yes"}}, "r²SCAN+rVV10_structure_at_the_top_by_the_tetragonal_structure": {"cell_A": [[10.409, 0.0, 0.0], [0.0, 10.178, 0.0], [0.0, 0.0, 10.191]], "fractional_positions": {"Nd": "0.9984 0.0054 0.0250; 0.2571 0.4944 0.2687", "Hf": "0.9934 0.9970 0.5278; 0.0140 0.2413 0.2780; 0.0066 0.2526 0.7710; 0.9935 0.5099 0.0207; 0.9902 0.5004 0.5215; 0.0057 0.7456 0.2789; 0.9975 0.7473 0.7755; 0.2469 0.9891 0.2814; 0.2593 0.0095 0.7809; 0.2376 0.2558 0.0173; 0.2456 0.2465 0.5293; 0.2562 0.5126 0.7819; 0.2466 0.7593 0.0253; 0.2406 0.7395 0.5299; 0.5092 0.9887 0.0038; 0.4865 0.0024 0.5244; 0.5103 0.2570 0.2872; 0.4971 0.2606 0.7806; 0.5127 0.5123 0.0212; 0.4966 0.5077 0.5318; 0.5134 0.7420 0.2808; 0.5058 0.7479 0.7695; 0.7528 0.0072 0.2774; 0.7580 0.0133 0.7738; 0.7364 0.2484 0.0307; 0.7438 0.2393 0.5272; 0.7589 0.4971 0.2704; 0.7589 0.5010 0.7731; 0.7461 0.7540 0.0254; 0.7447 0.7464 0.5229", "O": "0.1600 0.1277 0.1566; 0.1010 0.0997 0.3953; 0.1484 0.1070 0.6439; 0.1199 0.1334 0.8884; 0.0914 0.3645 0.1260; 0.1552 0.3403 0.3848; 0.0851 0.3508 0.6191; 0.1550 0.3736 0.8778; 0.1430 0.6230 0.1267; 0.1013 0.6147 0.3965; 0.1462 0.6009 0.6399; 0.1050 0.6234 0.8864; 0.1116 0.8639 0.1557; 0.1599 0.8541 0.3925; 0.0817 0.8500 0.6308; 0.1544 0.8699 0.8852; 0.3624 0.3097 0.1588; 0.3541 0.1276 0.3953; 0.3980 0.1275 0.6620; 0.3630 0.1258 0.9231; 0.4136 0.3765 0.4086; 0.3410 0.3765 0.6515; 0.4014 0.3871 0.9027; 0.4054 0.6322 0.1436; 0.3684 0.6391 0.4099; 0.3940 0.6267 0.6566; 0.3580 0.6365 0.9015; 0.3450 0.9191 0.1137; 0.4137 0.8911 0.3663; 0.3322 0.8891 0.6233; 0.4048 0.8853 0.8669; 0.6186 0.1168 0.1425; 0.6050 0.1091 0.3945; 0.6438 0.1081 0.6380; 0.6088 0.1289 0.8883; 0.5994 0.3759 0.1493; 0.6641 0.3550 0.3858; 0.5934 0.3643 0.6445; 0.6523 0.3797 0.8970; 0.6544 0.6197 0.1459; 0.6091 0.6054 0.3968; 0.6462 0.6173 0.6481; 0.6078 0.6298 0.8963; 0.5865 0.8531 0.1258; 0.6644 0.8528 0.3733; 0.5811 0.8532 0.6191; 0.6480 0.8800 0.8862; 0.8742 0.1479 0.1526; 0.8556 0.1310 0.3981; 0.8964 0.1314 0.6451; 0.8526 0.1477 0.8888; 0.8383 0.4003 0.1098; 0.9141 0.3901 0.3652; 0.8373 0.3874 0.6216; 0.9139 0.3982 0.8637; 0.8991 0.6379 0.1466; 0.8536 0.6288 0.3977; 0.8946 0.6303 0.6470; 0.8521 0.6311 0.8988; 0.8347 0.8872 0.1381; 0.9094 0.8863 0.3803; 0.8314 0.8906 0.6259; 0.8910 0.8796 0.8730"}}, "notes_on_the_results": {"doubts": ["In LDA the band with the layers changing roles settled on another way than in r²SCAN+rVV10, so its top (60.8 meV per formula unit) isn't counted as this route's barrier."]}, "run_times": ["tighter r²SCAN+rVV10 relaxations of the phases in our DFT code, 15 runs (95 atoms): 65 to 151 s each on 8 vCPUs (AMD EPYC, Intel Xeon).", "one route's r²SCAN+rVV10 relaxations and elastic bands in our DFT code, with starts and steps from PET-MAD, 3 runs (95 atoms): 866 to 1,380 s each on 8 vCPUs (AMD EPYC, Intel Xeon).", "one route's r²SCAN+rVV10 relaxations and elastic bands in our DFT code, with starts and steps from PET-MAD, 2 runs (95 atoms): 1,299 to 2,235 s each on 4 vCPUs (AMD EPYC, Intel Xeon).", "a search for paths with PET-MAD, and its r²SCAN+rVV10 saddles in our DFT code, 2 runs (95 atoms): 1,352 to 1,827 s each on 16 vCPUs (AMD EPYC).", "r²SCAN+rVV10 single points in our DFT code, with a search for lower electronic states and Bader charges (95 atoms): 744 s on 16 vCPUs (AMD EPYC).", "the phases, bands and saddle relaxed again in r²SCAN, in our DFT code, with steps from PET-MAD (95 atoms): 2,145 s on 8 vCPUs (AMD EPYC).", "tighter r²SCAN relaxations of the phases in our DFT code (95 atoms): 354 s on 8 vCPUs (AMD EPYC).", "r²SCAN single points in our DFT code, with a search for lower electronic states (95 atoms): 488 s on 16 vCPUs (AMD EPYC).", "the phases, bands and saddle relaxed again in PBEsol, in our DFT code, with steps from PET-MAD (95 atoms): 1,367 s on 8 vCPUs (AMD EPYC).", "tighter PBEsol relaxations of the phases in our DFT code (95 atoms): 266 s on 8 vCPUs (AMD EPYC).", "PBEsol single points in our DFT code, with a search for lower electronic states (95 atoms): 323 s on 16 vCPUs (AMD EPYC).", "the phases, bands and saddle relaxed again in LDA, in our DFT code, with steps from PET-MAD (95 atoms): 2,325 s on 8 vCPUs (AMD EPYC).", "tighter LDA relaxations of the phases in our DFT code (95 atoms): 328 s on 8 vCPUs (Intel Xeon).", "LDA single points in our DFT code, with a search for lower electronic states (95 atoms): 233 s on 16 vCPUs (AMD EPYC).", "HSE06 single points in our DFT code, with a search for lower electronic states (95 atoms): 89 s on one H200.", "r²SCAN+rVV10 single points in our DFT code, with a search for lower electronic states and Berry phases (95 atoms): 983 s on 16 vCPUs (AMD EPYC).", "r²SCAN single points in our DFT code, with a search for lower electronic states and Berry phases (95 atoms): 1,373 s on 16 vCPUs (AMD EPYC).", "PBEsol single points in our DFT code, with a search for lower electronic states and Berry phases (95 atoms): 741 s on 16 vCPUs (AMD EPYC).", "LDA single points in our DFT code, with a search for lower electronic states and Berry phases (95 atoms): 720 s on 16 vCPUs (AMD EPYC).", "r²SCAN+rVV10 single points in our DFT code, with a search for lower electronic states, 3 runs (95 atoms): 136 to 380 s each on 16 vCPUs (AMD EPYC, Intel Xeon).", "HSE06 single points in our DFT code, with a search for lower electronic states (95 atoms): 101 s on one H100."]}